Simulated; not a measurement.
{"formula": "AgBC4N4", "space_group": "P-43m", "property": "orbital make-up of the electronic states", "method": {"name": "r²SCAN, with Löwdin's projections of the states", "program": "our DFT code", "known_error": "In our tests on 61 crystals, our DFT code and VASP agreed within 0.05 eV on a centre and 1 point on a share nine times in ten, but another choice of orbitals often changes a share by 10 to 60% of itself, and typically moves a centre by 0.1 eV, or by 0.3 for an early metal's d and 0.7 for a metal's p."}, "notes": ["Our DFT code projects the states on free atoms' orbitals, made orthogonal by Löwdin's method, and our own script averages over energy, so counts and shares are approximate.", "A shell's centre is the mean energy of the middle 80% of its filled states, over all its element's atoms, and its marks are the means around their 10% and 90% points. Its count includes its share of the bonds, so a formally empty shell has one too.", "What a shell has below the lowest energy that is counted, as in the 2s bands of N, O and F, is left out, so its count can be short.", "Energies are from the valence-band top, and states are counted down to −12 eV. A shell may have gaps between its marks, so its centre is a mean and needn't be a level. Weight in a distant band can pull a mark far out, and the centre too.", "The shares of the highest filled and the lowest empty state are means over any states that are degenerate with them. Those within 0.3 eV can differ, since a flatter band nearby can outweigh that state.", "The rest of the states lies in shells that aren't named, such as most elements' outer s, or in no orbital, as between the atoms. Most metals' empty p shells aren't projected on, so their neighbours' counts and shares take in part of that weight.", "The remaining notes are on the crystal's structure and ground state.", "The gap in r²SCAN is typically 20 to 30% too narrow, by our tests."], "structure": {"cell": {"a": 5.744}, "sites": [["Ag", "1a", 0, 0, 0], ["B", "1b", 0.5, 0.5, 0.5], ["C", "4e", 0.3408, 0.3408, 0.3408], ["N", "4e", 0.2251, 0.2251, 0.2251]], "relaxed_in": "r²SCAN", "starting_structure": "a calculated one from the Materials Project"}, "values": {"filled_shells": {"Ag 4d": {"electrons_per_atom": 9.8, "centre_eV": -0.69, "lower_mark_eV": -3.8, "upper_mark_eV": 0.0}, "B 2p": {"electrons_per_atom": 2.3, "centre_eV": -6.71, "lower_mark_eV": -7.3, "upper_mark_eV": -4.1}, "C 2p": {"electrons_per_atom": 2.5, "centre_eV": -4.07, "lower_mark_eV": -9.5, "upper_mark_eV": -2.3}, "N 2p": {"electrons_per_atom": 3.6, "centre_eV": -3.51, "lower_mark_eV": -5.3, "upper_mark_eV": -2.3}}, "shares_within_0.3_eV_of_the_valence_band_top_percent": {"Ag 4d": 78, "N 2p": 10, "C 2p": 4, "B 2p": 1, "the rest": 8}, "shares_within_0.3_eV_of_the_conduction_band_bottom_percent": {"C 2p": 39, "N 2p": 38, "B 2p": 5, "Ag 4d": 1, "the rest": 17}, "shares_of_the_highest_filled_state_percent": {"Ag 4d": 76, "N 2p": 12, "C 2p": 3, "B 2p": 1, "the rest": 8}, "shares_of_the_lowest_empty_state_percent": {"N 2p": 37, "C 2p": 37, "B 2p": 5, "Ag 4d": 2, "the rest": 20}}, "ground_state": {"method": "r²SCAN", "program": "our DFT code", "energy_above_hull_meV_per_atom": 585, "magnetic_order": "none"}, "run_times": {"this_property": ["Our DFT code, r²SCAN single point with density of states (10 atoms, 5×5×5 k-mesh, 10×10×10 k-mesh for the density of states): 7 s on 16 vCPUs (AMD EPYC)."]}}